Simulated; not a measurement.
{"formula": "CaZr4N5", "space_group": "Immm", "property": "orbital make-up of the electronic states", "method": {"name": "r²SCAN, with Löwdin's projections of the states", "program": "our DFT code", "known_error": "In our tests on 61 crystals, our DFT code and VASP agreed within 0.05 eV on a centre and 1 point on a share nine times in ten, but another choice of orbitals often changes a share by 10 to 60% of itself, and typically moves a centre by 0.1 eV, or by 0.3 for an early metal's d and 0.7 for a metal's p."}, "notes": ["Our DFT code projects the states on free atoms' orbitals, made orthogonal by Löwdin's method, and our own script averages over energy, so counts and shares are approximate.", "A shell's centre is the mean energy of the middle 80% of its filled states, over all its element's atoms, and its marks are the means around their 10% and 90% points. Its count includes its share of the bonds, so a formally empty shell has one too.", "What a shell has below the lowest energy that is counted, as in the 2s bands of N, O and F, is left out, so its count can be short.", "Energies are from the Fermi level, and states are counted down to −12 eV. A shell may have gaps between its marks, so its centre is a mean and needn't be a level. Weight in a distant band can pull a mark far out, and the centre too.", "Densities of states are of both spins, and are converged to about 5%, except beside narrow peaks and in dips. Those at the Fermi level are averaged over about 0.1 eV, so beside a steep edge they take in its tail.", "The rest of the states lies in shells that aren't named, such as most elements' outer s, or in no orbital, as between the atoms. Most metals' empty p shells aren't projected on, so their neighbours' counts and shares take in part of that weight.", "The empty d shell of Ca is projected on for the shares, and not for the counts.", "The d shell of Ca is wide enough to take in part of the neighbours' states, so its weight at the Fermi level can be too high."], "values": {"filled_shells": {"Zr 4d": {"electrons_per_atom": 2.4, "centre_eV": -4.22, "lower_mark_eV": -6.3, "upper_mark_eV": -0.6}, "N 2p": {"electrons_per_atom": 4.2, "centre_eV": -4.64, "lower_mark_eV": -6.2, "upper_mark_eV": -3.1}}, "states_at_the_fermi_level_per_eV_per_atom": 0.26, "mean_states_per_eV_per_atom_in_ranges_from_the_fermi_level": {"−1.5 to 0 eV": 0.17, "−0.3 to 0 eV": 0.24, "0 to 0.3 eV": 0.27, "0 to 1.5 eV": 0.35}, "shares_at_the_fermi_level_percent": {"Zr 4d": 74, "N 2p": 18, "Ca 3d": 4, "the rest": 3}, "states_at_the_fermi_level_per_eV_per_atom_of_its_element": {"Ca 3d": 0.12, "Zr 4d": 0.48, "N 2p": 0.094}}, "structure": {"cell": {"a": 3.261, "b": 4.625, "c": 16.429}, "sites": [["Ca", "2a", 0, 0, 0], ["Zr", "4i", 0, 0, 0.2015], ["Zr", "4i", 0, 0, 0.4004], ["N", "2d", 0.5, 0, 0.5], ["N", "4j", 0.5, 0, 0.1081], ["N", "4j", 0.5, 0, 0.3009]], "relaxed_in": "r²SCAN", "starting_structure": "a calculated one from the Alexandria database"}, "ground_state": {"method": "r²SCAN", "program": "our DFT code", "energy_above_hull_meV_per_atom": 29, "magnetic_order": "none"}, "notes_on_the_results": {"notes": ["Within 1.5 eV of the Fermi level the density of states, per eV and atom and averaged over about 0.1 eV, is highest (0.46) at the upper end of that range. Within 1.5 eV of the Fermi level it is lowest (0.099) at the lower end of that range."]}, "run_times": {"this_property": ["Our DFT code, r²SCAN single point with density of states, 2 runs (10 atoms, 11×11×11 k-mesh, 21×21×21 k-mesh for the density of states): 46 to 50 s each on 16 vCPUs (AMD EPYC).", "Of these, the runs added for the analysis of the shells (methods run: r²SCAN) used 13 vCPU-minutes.", "Of these, the runs added for the analysis of the Fermi level (methods run: r²SCAN) used 12 vCPU-minutes.", "A calculation may also rest on runs that weren't added for it."]}}